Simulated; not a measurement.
{"material": "amorphous SiO₂/largely crystalline HfO₂ with an oxide layer of 75% Gd and 25% Dy", "family": "dipole layers between amorphous silica and largely crystalline hafnia", "design": {"dopant": "Dy", "codopant": "Gd", "share": 75}, "added_cations_1e14_per_cm2": {"Dy": 1.81, "Gd": 5.44}, "method": "Learned potentials made this structure. NEP89 quenched the two films, and PET-MAD relaxed them, and then, with every mass set to 25 u, melted the middle of the stack at 5000 K, held it at 3200 K for 4.5 ps, cooled it to 1400 K in 9 ps and then to 100 K, and relaxed it. r²SCAN in VASP at 420 eV (PAW, Γ point, dipole correction) then relaxed it for up to 12 steps, towards 0.12 eV/Å. Atoms tagged 0 stayed where the potentials put them, and those tagged 2 moved as one body. A threshold shift is the vacuum step of a blank, which is the same stack with a layer of HfO₂, less this stack's. The learned potential is poor for open 4f shells, so it melted Y in place of Dy, and only the DFT relaxation tells the two apart. There Dy is trivalent, with its 4f electrons held in the core, so their levels are left out of the gap. The learned potential is poor for open 4f shells, so it melted Y in place of Gd, and only the DFT relaxation tells the two apart. There Gd is trivalent, with its 4f electrons held in the core, so their levels are left out of the gap. Our DFT code has no PAW file of Eu, Gd or Yb with 4f in the core, so VASP calculated these cells. The undoped ones are our DFT code's.", "check_against_measurements": "This method missed its check: for six elements, differences between mean shifts were 0.32 V off, where 0.25 was allowed and predicting no change gives 0.44. That supports a large change's direction, and not its size. The other quantities are unchecked. Measured with Dy alone, in other stacks: about −0.25 V from a 1 nm cap, of which an unknown share reached the interface (Van Elshocht et al., Journal of Vacuum Science and Technology B 27, 209, 2009). Measured with Gd alone, in other stacks: about −0.35 V from a cap of unknown dose, though +0.11 V without the gate's silicon overlayer (Caraveo-Frescas et al., Applied Physics Letters, 2012).", "limits": "There is no silicon channel, gate metal or fixed charge, and the layer was put at the interface by hand. The potentials have no explicit long-range electrostatics. PET-MAD's energies favour large dipoles more than r²SCAN's do, so it probably exaggerates differences between layers. The slab's free faces can set its gap. The melt's height is fixed by an assumed volume for each oxide, which the added thickness mostly repeats.", "note": "This is one small glass. Its step scatters from glass to glass by 0.6 to 1.2 V, depending on the layer, so only the mean of many is a prediction. A state's shares are of its weight inside VASP's PAW spheres, and another division would give other shares.", "caution": "Some of these results are doubtful; see the notes after them.", "zero_of_the_shifts": "The blank only adds HfO₂ to HfO₂, which should shift nothing, yet its vacuum step lies 0.26 ± 0.05 V from that of the stack with no layer, for an unknown cause. So the zero of these shifts is unsure by about that much, and those from the blank were mostly more negative than the measured ones.", "threshold_shift_of_all_cells_V": {"mean": -0.475, "standard_error": 0.069, "cells": 128, "mean_from_the_stack_with_no_layer": -0.21}, "r2SCAN": {"vacuum_step_hafnia_less_silica_eV": -1.206, "slab_gap_eV": 3.991, "highest_filled_state_shares": {"O": 0.93, "Si": 0.0, "Hf": 0.03, "Gd": 0.03, "Dy": 0.01}, "lowest_empty_state_shares": {"O": 0.14, "Si": 0.0, "Hf": 0.86, "Gd": 0.0, "Dy": 0.0}, "threshold_shift_V": 0.06, "largest_force_left_eV_per_angstrom": 0.323, "dopants": {"Dy": {"effective_coordination_number": 5.82, "oxygen_bond_angstrom": 2.327, "share_of_its_oxygens_on_Si": 0.31, "share_of_its_oxygens_on_Hf": 0.62}, "Gd": {"effective_coordination_number": 5.26, "oxygen_bond_angstrom": 2.287, "share_of_its_oxygens_on_Si": 0.44, "share_of_its_oxygens_on_Hf": 0.56}}, "Si_O_Si_bridges": 42, "oxygens_on_one_Si": 12, "O_O_bonds": 0}, "structure_from_the_learned_potentials": {"cell_angstrom": [10.5, 10.5, 29.0], "elements": "O O O O O O O O O Si O O Si Si O Si Si Si O O O O O O O Si O O O O O Si O O O O O O O O O O Si Si Si O Si O O O Si O O O Si Si O O Si Si Si O Si O Si Si O O Si O Si Si O Hf O O Hf Hf Hf O O Hf Hf O O O O Hf O O O O Hf Hf Hf Hf Hf O O O O Hf Hf O O O Hf O Hf O O O Hf Hf O O Hf O O Hf O Hf O O O Hf Hf O O O O O O Hf O O O O O O O O O O Gd Gd Gd Gd Dy O O O O Dy O Gd O O O O Gd O O O", "tags": "01101110110101000101001000100111001000011100110111111101000100000100111121112212122111121122111111222112222212221121222222121221111122122212111111111111111111111111", "positions_angstrom": [[2.528, 2.356, 7.808], [3.206, 9.456, 9.684], [1.417, 2.282, 10.174], [9.384, 2.866, 5.535], [8.334, 1.489, 17.601], [8.965, 3.269, 11.667], [2.116, 4.471, 11.36], [5.701, 1.542, 8.194], [7.057, 2.158, 10.338], [2.079, 8.279, 9.852], [9.777, 0.232, 5.805], [2.337, 7.181, 11.021], [1.121, 2.605, 8.582], [3.663, 0.902, 13.185], [4.651, 5.591, 5.266], [5.046, 5.304, 8.42], [5.757, 1.38, 6.581], [9.788, 9.813, 9.852], [10.267, 6.33, 7.621], [8.073, 1.036, 12.591], [6.161, 8.542, 7.923], [0.676, 4.146, 8.426], [7.482, 0.081, 15.586], [8.3, 8.687, 6.254], [2.06, 7.514, 8.406], [2.782, 2.344, 6.19], [8.854, 6.287, 11.918], [6.246, 7.569, 5.48], [6.214, 5.723, 7.388], [8.944, 8.895, 10.88], [0.776, 9.231, 10.074], [8.339, 4.816, 11.331], [2.756, 3.814, 5.502], [6.211, 10.37, 6.106], [6.865, 4.679, 12.02], [10.495, 1.789, 7.741], [9.468, 9.701, 8.26], [2.093, 6.323, 6.097], [4.251, 1.66, 5.968], [4.616, 1.303, 10.337], [4.073, 5.737, 12.584], [5.595, 9.205, 10.36], [6.706, 8.83, 6.426], [8.045, 3.649, 6.122], [4.317, 10.208, 10.565], [8.954, 9.452, 17.538], [3.29, 5.213, 6.084], [7.205, 7.221, 10.094], [3.899, 10.158, 12.135], [4.857, 6.668, 9.311], [8.75, 0.304, 16.57], [5.353, 3.927, 9.33], [9.411, 0.85, 10.305], [7.152, 8.164, 12.612], [1.117, 7.121, 7.135], [1.8, 2.908, 11.682], [1.428, 1.684, 5.541], [7.371, 4.934, 5.294], [9.78, 4.975, 8.387], [2.504, 5.9, 12.111], [6.162, 5.963, 5.783], [6.855, 2.518, 6.145], [9.676, 9.382, 6.689], [8.59, 4.231, 7.562], [10.389, 1.69, 6.109], [5.928, 7.916, 9.392], [3.717, 4.89, 7.614], [0.492, 8.458, 6.444], [8.382, 1.766, 11.179], [9.01, 5.018, 9.824], [5.649, 2.327, 9.563], [8.095, 7.637, 11.401], [3.585, 9.365, 23.734], [1.805, 6.771, 19.553], [0.151, 7.276, 16.103], [5.781, 5.138, 14.921], [1.836, 2.965, 23.304], [1.837, 8.214, 23.302], [7.718, 4.728, 15.731], [7.088, 6.924, 23.671], [7.678, 3.346, 19.724], [3.585, 5.55, 22.204], [5.336, 8.213, 23.303], [1.722, 1.456, 18.326], [0.086, 5.707, 20.172], [1.481, 3.356, 16.37], [3.216, 6.221, 15.742], [0.09, 0.3, 22.203], [9.999, 0.808, 15.652], [5.201, 1.231, 13.692], [0.084, 4.115, 23.728], [5.335, 9.68, 21.914], [1.683, 3.521, 18.286], [5.464, 10.387, 19.247], [5.693, 3.699, 19.218], [1.902, 10.046, 19.058], [4.388, 4.841, 16.508], [6.73, 5.576, 19.936], [0.087, 6.926, 23.67], [3.587, 1.675, 23.676], [1.837, 4.429, 21.912], [8.922, 9.013, 19.694], [5.187, 7.03, 19.515], [8.838, 9.684, 21.91], [1.838, 1.702, 21.722], [8.839, 6.955, 21.716], [8.836, 2.963, 23.297], [0.087, 9.367, 23.728], [8.952, 1.833, 19.517], [7.083, 4.113, 23.723], [5.333, 1.701, 21.716], [7.087, 1.674, 23.667], [8.849, 5.107, 19.354], [8.953, 7.37, 16.855], [5.336, 6.952, 21.719], [10.292, 0.237, 19.966], [5.334, 2.964, 23.297], [8.836, 4.432, 21.909], [8.842, 1.704, 21.714], [0.086, 5.549, 22.202], [1.839, 6.951, 21.719], [7.086, 0.297, 22.201], [10.217, 3.357, 19.097], [3.586, 4.116, 23.73], [0.562, 8.448, 19.459], [7.085, 5.549, 22.202], [3.586, 0.298, 22.208], [8.829, 5.267, 17.38], [6.44, 8.578, 19.5], [3.336, 8.158, 19.036], [5.121, 10.154, 17.342], [5.125, 6.542, 17.598], [1.839, 9.678, 21.91], [8.838, 8.216, 23.299], [7.513, 0.241, 20.012], [3.586, 6.924, 23.674], [0.086, 1.674, 23.674], [5.334, 4.43, 21.908], [3.614, 0.108, 20.049], [7.087, 9.365, 23.727], [5.682, 1.819, 18.714], [2.177, 9.674, 17.131], [1.597, 5.542, 18.037], [3.248, 2.308, 12.38], [1.053, 5.507, 15.33], [5.649, 6.84, 13.602], [1.666, 1.083, 16.086], [5.936, 1.747, 16.423], [3.928, 8.33, 16.515], [0.743, 2.531, 12.827], [1.516, 6.068, 13.347], [2.713, 0.468, 14.364], [3.612, 5.771, 20.134], [5.388, 3.511, 13.451], [7.731, 6.759, 15.442], [6.618, 10.035, 13.677], [8.724, 7.212, 18.913], [6.311, 4.005, 17.326], [9.489, 4.384, 14.85], [3.798, 3.82, 18.299], [9.397, 2.436, 13.948], [7.219, 2.907, 14.829], [4.368, 3.042, 15.529], [5.156, 8.618, 14.657]]}, "structure_after_r2SCAN": {"cell_angstrom": [10.5, 10.5, 29.0], "elements": "O O O O O O O O O Si O O Si Si O Si Si Si O O O O O O O Si O O O O O Si O O O O O O O O O O Si Si Si O Si O O O Si O O O Si Si O O Si Si Si O Si O Si Si O O Si O Si Si O Hf O O Hf Hf Hf O O Hf Hf O O O O Hf O O O O Hf Hf Hf Hf Hf O O O O Hf Hf O O O Hf O Hf O O O Hf Hf O O Hf O O Hf O Hf O O O Hf Hf O O O O O O Hf O O O O O O O O O O Gd Gd Gd Gd Dy O O O O Dy O Gd O O O O Gd O O O", "tags": "01101110110101000101001000100111001000011100110111111101000100000100111121112212122111121122111111222112222212221121222222121221111122122212111111111111111111111111", "positions_angstrom": [[2.528, 2.356, 7.808], [3.082, 9.725, 9.635], [1.423, 2.336, 10.188], [9.384, 2.866, 5.535], [8.522, 2.638, 17.258], [9.112, 3.539, 11.448], [2.094, 4.641, 11.098], [5.701, 1.542, 8.194], [7.199, 2.214, 10.22], [2.077, 8.427, 9.763], [9.777, 0.232, 5.805], [2.554, 7.413, 10.934], [1.121, 2.605, 8.582], [3.953, 1.244, 13.106], [4.651, 5.591, 5.266], [5.046, 5.304, 8.42], [5.757, 1.38, 6.581], [9.752, 9.887, 9.852], [10.267, 6.33, 7.621], [8.333, 1.415, 12.575], [6.161, 8.542, 7.923], [0.676, 4.146, 8.426], [7.807, 1.077, 15.357], [8.3, 8.687, 6.254], [2.06, 7.514, 8.406], [2.782, 2.344, 6.19], [8.736, 6.468, 11.938], [6.246, 7.569, 5.48], [6.214, 5.723, 7.388], [8.839, 9.085, 10.928], [0.7, 9.209, 10.077], [8.344, 5.04, 11.171], [2.756, 3.814, 5.502], [6.211, 10.37, 6.106], [6.848, 4.739, 11.605], [10.495, 1.789, 7.741], [9.468, 9.701, 8.26], [2.093, 6.323, 6.097], [4.251, 1.66, 5.968], [4.723, 1.38, 10.351], [4.003, 5.822, 12.421], [5.404, 9.17, 10.337], [6.706, 8.83, 6.426], [8.045, 3.649, 6.122], [4.276, 10.332, 10.542], [9.204, 10.573, 17.332], [3.29, 5.213, 6.084], [7.184, 7.341, 10.082], [3.931, 10.364, 12.146], [4.84, 6.665, 9.3], [9.034, 1.388, 16.36], [5.381, 3.939, 9.296], [9.51, 0.965, 10.246], [6.937, 8.414, 12.536], [1.117, 7.121, 7.135], [1.857, 3.103, 11.616], [1.428, 1.684, 5.541], [7.371, 4.934, 5.294], [9.78, 4.975, 8.387], [2.481, 6.032, 11.873], [6.162, 5.963, 5.783], [6.855, 2.518, 6.145], [9.676, 9.382, 6.689], [8.59, 4.231, 7.562], [10.389, 1.69, 6.109], [5.873, 7.931, 9.376], [3.717, 4.89, 7.614], [0.492, 8.458, 6.444], [8.542, 1.982, 11.093], [9.041, 5.339, 9.742], [5.749, 2.37, 9.542], [7.955, 7.823, 11.436], [3.789, 10.684, 23.307], [2.011, 8.028, 19.14], [0.237, 8.463, 15.702], [5.806, 6.165, 14.479], [2.04, 4.284, 22.877], [2.04, 9.533, 22.875], [7.761, 5.881, 15.309], [7.292, 8.243, 23.244], [7.854, 4.574, 19.305], [3.789, 6.869, 21.776], [5.54, 9.532, 22.876], [1.978, 2.743, 18.0], [0.31, 6.929, 19.75], [1.747, 4.598, 16.085], [3.383, 7.308, 15.132], [0.293, 1.619, 21.776], [10.316, 1.887, 15.515], [5.476, 1.755, 13.431], [0.288, 5.434, 23.3], [5.538, 10.999, 21.487], [1.889, 4.758, 17.993], [5.635, 11.574, 18.899], [5.88, 4.882, 18.788], [2.023, 11.368, 18.783], [4.467, 5.921, 16.091], [6.899, 6.808, 19.503], [0.291, 8.245, 23.243], [3.791, 2.994, 23.249], [2.04, 5.748, 21.485], [9.203, 10.147, 19.387], [5.349, 8.209, 19.043], [9.042, 11.003, 21.483], [2.042, 3.021, 21.295], [9.043, 8.274, 21.289], [9.04, 4.282, 22.87], [0.291, 10.686, 23.301], [9.113, 3.059, 19.135], [7.287, 5.432, 23.296], [5.536, 3.02, 21.289], [7.291, 2.993, 23.24], [9.045, 6.298, 18.961], [9.077, 8.515, 16.545], [5.54, 8.271, 21.292], [10.52, 1.534, 19.583], [5.538, 4.282, 22.87], [9.039, 5.751, 21.482], [9.045, 3.023, 21.287], [0.289, 6.868, 21.775], [2.042, 8.27, 21.292], [7.29, 1.616, 21.774], [10.391, 4.576, 18.708], [3.79, 5.435, 23.303], [0.716, 9.689, 19.206], [7.289, 6.868, 21.775], [3.79, 1.617, 21.781], [8.941, 6.44, 16.992], [6.554, 9.77, 19.018], [3.497, 9.386, 18.622], [5.18, 11.312, 17.011], [5.131, 7.609, 17.189], [2.043, 10.997, 21.483], [9.041, 9.535, 22.872], [7.682, 1.466, 19.646], [3.79, 8.243, 23.247], [0.29, 2.993, 23.247], [5.537, 5.749, 21.481], [3.799, 1.358, 19.673], [7.29, 10.684, 23.3], [5.884, 2.992, 18.333], [2.14, 10.919, 16.905], [1.838, 6.796, 17.608], [3.318, 2.538, 12.249], [0.998, 6.509, 15.093], [4.842, 7.764, 13.321], [2.033, 2.325, 15.691], [6.102, 2.751, 16.063], [3.861, 9.636, 16.181], [0.89, 2.96, 12.901], [1.451, 6.351, 13.022], [3.149, 0.896, 14.441], [3.765, 7.028, 19.737], [5.388, 4.218, 13.141], [7.871, 7.937, 15.142], [6.974, 10.425, 13.668], [8.924, 8.37, 18.6], [6.421, 5.183, 16.888], [9.534, 5.297, 14.613], [3.977, 5.01, 17.974], [9.393, 3.209, 13.834], [7.267, 3.95, 14.504], [4.396, 3.952, 15.256], [5.215, 9.53, 14.512]]}, "notes_on_the_results": {"known_limit": "Where our DFT code holds a lanthanide's 4f shell in the core, it uses pslibrary's PAW files with an added f projector. That projector was set by agreement with VASP, so a repeat in VASP isn't wholly independent. "}, "run_times": ["melt and quench of 2 cells with the learned potential PET-MAD, 64 runs (164 atoms): 1,963 to 4,196 s each on 4 vCPUs (AMD EPYC, Intel Xeon).", "r²SCAN relaxation in VASP, 128 runs (164 atoms): 984 to 3,728 s each on 16 vCPUs (AMD EPYC, Intel Xeon).", "HSE06 single point in VASP, 4 runs (164 atoms): 1,331 to 1,927 s each on 16 vCPUs (AMD EPYC, Intel Xeon)."]}